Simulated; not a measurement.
{"formula": "La4SnBi2", "space_group": "I-42d", "property": "surface energy and work function", "of": {"face": "(1 0 1)", "terminations": ["Bi, with La at 0.75 Å and Bi at 0.85 Å beneath it as cut", "La, with Bi at 0.09 Å beneath it as cut"]}, "method": {"name": "r²SCAN+rVV10 on a slab", "program": "dft", "known_error": "In our r²SCAN tests on four faces of Fe and Ni, work functions were 0.25 to 1.0 eV too low, and Fe's mean surface energy matched measurement; other magnets' are untested."}, "notes": ["The slab was started in the crystal's magnetic order, and no other was tried at the face.", "The surface stress is rough: in our test on one face of a metal, it went from 0.8 to 1.9 N/m with the mesh and the thickness.", "The cut breaks 14.6 La–Bi (3.27 to 3.56 Å), 5.9 La–La (3.71 to 3.84 Å) and 2.9 La–Sn (3.53 Å) bonds per nm², for the two new faces together.", "The slab's two sides differ, so its energy and stress are their means, and any pair of numbers is in the order of the terminations.", "The slab is bare and stoichiometric. A learned potential (PET-OMat) chose its cut and starting positions, from which r²SCAN+rVV10 relaxed it, with its middle held. A reconstruction may have been missed, and no other thickness was tried.", "The values leave out spin–orbit coupling."], "caution": "Some of these results are doubtful; see the notes after them.", "values": {"mean_surface_energy_J_per_m2": 0.97, "work_function_eV": [3.62, 3.06], "mean_tensile_surface_stress_averaged_over_directions_N_per_m": 0.4, "outer_atoms_move_out_from_slab_middle_A": [{"Bi": -0.17}, {"La": -0.19}]}, "structure": {"cell": {"a": 9.815, "c": 9.87}, "sites": [["La", "16e", 0.069, 0.1826, 0.3006], ["Sn", "4a", 0, 0, 0], ["Bi", "8d", 0.3783, 0.25, 0.125]], "relaxed_in": "r²SCAN+rVV10", "starting_structure": "a calculated one from the Materials Project", "slab": {"atoms": 28, "thickness_A": 13.9, "surface_cell": {"a": 8.52, "b": 8.52, "gamma": 70.4}}}, "ground_state": {"method": "r²SCAN+rVV10", "program": "dft", "energy_above_hull_meV_per_atom": 7, "magnetic_order": "ferromagnetic"}, "notes_on_the_results": {"notes": ["The final run, on a finer mesh than the relaxation's, leaves forces of up to 0.11 eV/Å, so the moves are rough.", "Another cut of this face gives 0.96 J/m², as the mean of its two sides.", "The remaining notes are on the crystal's structure and ground state.", "DFT often gives a metal weak moments that the real one lacks, so this one's may not be real."]}, "run_times": {"this_property": ["The learned potential PET-OMat, first guess at the structure, which DFT may not use (14 atoms): 7 s on 4 vCPUs (Intel Xeon).", "The learned potential PET-OMat, screening and relaxations of candidate slabs, 4 runs (at most 96 atoms): from 48 s (1 face) to 2.3 min (12 faces) on 16 vCPUs, summing to 5.2 min.", "r²SCAN+rVV10 relaxation in a fixed cell, 5 runs (spin-polarised, cell with vacuum): from 4.3 min (42 atoms, 16 k-points, 5 steps) to 19 min (42 atoms, 16 k-points, 6 steps) on 16 vCPUs, summing to 41 min.", "r²SCAN+rVV10 relaxation in a fixed cell, 3 runs (56 atoms, 15 k-points, spin-polarised, cell with vacuum, 5 steps): 4.5 to 16 min each on 32 vCPUs, summing to 28 min.", "r²SCAN+rVV10 single point, 7 runs (spin-polarised): from 3.4 min (14 atoms, 490 k-points) to 17 min (42 atoms, 36 k-points, cell with vacuum) on 16 vCPUs, summing to 54 min.", "r²SCAN+rVV10 single point (14 atoms, 490 k-points, spin-polarised): 10 s on one H100 GPU.", "r²SCAN+rVV10 single point, 5 runs (spin-polarised): from 5.2 min (28 atoms, 280 k-points) to 10 min (56 atoms, 28 k-points, cell with vacuum) on 32 vCPUs, summing to 40 min.", "Together these used 63 vCPU-hours and 10 s of an H100.", "These runs were for 8 cuts of its faces together."]}}